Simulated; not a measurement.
{"formula": "HgGeBr2", "space_group": "R3m", "property": "relaxed structure and formation energy", "method": {"name": "r²SCAN+rVV10", "program": "our DFT code"}, "notes": ["A learned potential took the relaxation's first steps, and DFT finished it. No distortion of lower symmetry was looked for, except any that an order of spins or orbitals brings, so the crystal may be unstable against one.", "The values with spin–orbit coupling rest on a further run, with no atom moved. All the others leave it out. In our tests on six compounds, our DFT code and VASP differed by 0.01 eV per atom on average in the coupling's effect on the formation energy.", "The hull is built from a list of measured and predicted phases of these elements, in the same method. Most of those were relaxed by a learned potential and then loosely by DFT, which in a few left the potential's cell as it was.", "A label such as Br1 counts that element's sites, in the structure's order.", "Our list of phases has no other structure of this formula, so none was compared.", "The gap of a halide in r²SCAN+rVV10 is typically 25 to 35% too narrow, by our tests."], "structure": {"cell": {"a": 3.91, "c": 27.828}, "sites": [["Hg", "3a", 0, 0, 0], ["Ge", "3a", 0, 0, 0.1669], ["Br", "3a", 0, 0, 0.5598], ["Br", "3a", 0, 0, 0.774]], "relaxed_in": "r²SCAN+rVV10", "before_relaxation": {"source": "a calculated one from the Alexandria database", "space_group": "R3m", "cell": {"a": 4.035, "c": 31.029}, "sites": [["Hg", "3a", 0, 0, 0], ["Ge", "3a", 0, 0, 0.1667], ["Br", "3a", 0, 0, 0.5524], ["Br", "3a", 0, 0, 0.781]]}}, "values": {"formation_energy_eV_per_atom": -0.336, "energy_above_hull_meV_per_atom": 122, "cohesive_energy_eV_per_atom": 2.28, "band_gap_eV": 1.79, "gap_is_direct": false, "least_direct_gap_eV": 2.25, "density_g_per_cm3": 5.85, "volume_Å3_per_atom": 30.7, "magnetic_order": "none", "formation_energy_with_spin_orbit_eV_per_atom": -0.311, "band_gap_with_spin_orbit_eV": 1.77, "least_direct_gap_with_spin_orbit_eV": 2.21, "dimensions_of_bonding": 3, "is_polar": true, "nearest_neighbours_Å": {"Ge–Br": 2.8, "Hg–Br": 3.73}, "neighbours": {"Hg": "6 Br (3 at 3.73 and 3 at 3.74 Å)", "Ge": "6 Br at 2.80 Å [GeBr₆ octahedron]", "Br1": "3 Ge at 2.80 Å and 3 Hg at 3.73 Å", "Br2": "3 Ge at 2.80 Å and 3 Hg at 3.74 Å"}, "shortest_distances_of_other_pairs_Å": {"Hg–Hg": 3.91, "Ge–Ge": 3.91}, "lowest_mixture_of_other_formulas": [{"formula": "HgBr", "space_group": "I4/mmm", "share_of_atoms": 0.5, "formation_energy_eV_per_atom": -0.492, "structure_is_from": "the Materials Project"}, {"formula": "GeBr2", "space_group": "P2_1/c", "share_of_atoms": 0.375, "formation_energy_eV_per_atom": -0.563, "structure_is_from": "the Materials Project"}, {"formula": "Ge", "share_of_atoms": 0.125}], "energy_above_that_mixture_meV_per_atom": 122}, "notes_on_the_results": {"notes": ["Through its 6 Br, Hg shares a face with 1 Ge, edges with 6 Hg and 3 Ge, and corners with 9 Ge. Through its 6 Br, Ge shares a face with 1 Hg, edges with 3 Hg and 6 Ge, and corners with 9 Hg.", "The crystal's strongest bonds, judged by their lengths, formed layers before its relaxation, and now form a three-dimensional network. A bond that joins them, Hg–Br, has shortened from 4.24 to 3.73 Å.", "The formation energy is relative to solid Hg, diamond Ge and solid Br₂.", "No moments survive from a start with parallel spins.", "The band gap is indirect, from a point near k = (0.37, 0.25, 0.5) to Γ. The least direct gap lies at Γ. Here k is in the reciprocal axes of the conventional cell."], "on_the_method": {"known_error": "On compounds with a large volume per atom in our tests, it missed measured formation enthalpies by 0.06 eV per atom and volumes by 1.7% on average. Its competing phases and elements may have used any of our builds. Put on one zero, their energies agreed within 0.13 meV per atom in nine of ten, but about one magnetic run in fifty ended in another state."}}, "run_times": {"relaxation_and_ground_state": ["The learned potential PET-MAD, first guess at the structure, which DFT may not use (4 atoms): 9 s on 4 vCPUs (AMD EPYC).", "Our DFT code, r²SCAN+rVV10 single point, 2 runs (4 atoms): 6 s (64 k-points) and 7 s (100 k-points, spin-polarised) on 4 vCPUs (Intel Xeon).", "Our DFT code, r²SCAN+rVV10 relaxation, 2 runs (4 atoms): 8 s (100 k-points, 6 steps) and 12 s (432 k-points, 4 steps) on 4 vCPUs (Intel Xeon).", "Our DFT code, r²SCAN+rVV10 single point with band energies, 2 runs (4 atoms, 100 k-points): 7 s (bands at 18 k-points) and 10 s (bands at 61 k-points) on 4 vCPUs (Intel Xeon).", "Our DFT code, r²SCAN+rVV10+SOC single point with band energies (4 atoms, 64 k-points, bands at 9 k-points): 12 s on 4 vCPUs (Intel Xeon).", "Together these used 4.7 vCPU-minutes."]}}